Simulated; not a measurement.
{"property": "capture of carriers at a defect's level", "host": "α-Al₂O₃", "formula": "Al2O3", "space_group": "R-3c", "defect": "F on a site of O next to F on a site of O", "symbol": "F_O–F_O", "level": "(-1/-2)", "method": "Every value is calculated by DFT, and not measured, in our plane-wave PAW DFT code. Each is under its method's name: the screened hybrid HSE06; DD-r²SCAN, which is r²SCAN with a share of 1/ε∞ = 0.322 of unscreened exact exchange; the middle-range hybrid HISS; or plain r²SCAN, whose gap is too narrow. The cell has 190 sites, on r²SCAN's lattice, with one mean-value k-point and smooth cutoffs centred on 510 eV (HSE06 and HISS) and 570 eV (DD-r²SCAN and r²SCAN). Each charge's start came from a search of many sites, shapes and spins in r²SCAN and HSE06, on an earlier build. HSE06 relaxed those starts. To find two states that a downhill path joins, one charge's structure is then given the other charge and relaxed. Each method relaxed both states at those spins, and followed each along the line through the minima, with closed shells kept unpolarised. Lower electronic states were searched for at both minima's structures, and not at the other points. The points take a looser SCF tolerance than the default, which moved a test's energy by under 0.2 meV. Where the carrier leaves its orbital on the defect, the difference of the two curves is extended as a straight line. Levels have Kumagai and Oba's correction (Phys. Rev. B 89, 195205), and count from that method's own band edges. The ions beyond the cell are added, as a second vibration that a point charge displaces, to the relaxation energies, Huang–Rhys factors, light, barriers and cross-sections. Cross-sections follow Alkauskas, Yan and Van de Walle (Phys. Rev. B 90, 075202), on each method's anharmonic curves. All take HSE06's electron–phonon coupling with the bands within 26 meV of the edge, uncorrected for the cell's charge, and a point charge's Sommerfeld factor at HSE06's harmonic mean mass. That analysis is by our own code. There is no spin–orbit coupling, dispersion term, vibrational entropy or narrowing of the gap by vibrations.", "lab_check": {"result": "This kind missed most of the marks that were set before it was compared with measurements. Only its levels passed. The figures are HSE06's, mostly for Si, Ge and GaN, and no gate oxide or silicon nitride was checked.", "levels": "Passed in HSE06 and DD-r²SCAN, and missed in the other two. 55 of 57 were found, and missed by 0.13 eV on average (10% of the gap), and by up to 0.67. DD-r²SCAN's missed by 0.13, HISS's by 0.18 and r²SCAN's by 0.28. Differences within a host missed by 0.14 eV, which is 90% of their mean size, though those over 0.2 eV had the right sign in 93% of pairs. The only three in oxides (Ga₂O₃ and ZnO) were all about 0.4 eV too shallow (34 to 71% of their depth). HSE06's gaps of GaN and AlN are 8% too narrow, and the other hybrids' 5 to 16% too wide. Oxides' gaps may be further off.", "relaxation_energies": "Missed. 20 were too large by 0.17 eV on average (53% of the measured mean), as an offset and not a factor, and the other hybrids' were larger still. In GaN about 0.07 eV of that comes from how the measured ones are defined. Changes within a host were good to 28%, and those over 0.1 eV had the right sign in 96% of pairs. Ten phonon energies were 37% too low, largely as they leave out the ions beyond the cell.", "light": "Missed. All 16 energies were too low, by 0.45 eV on average (17%; DD-r²SCAN's missed by 12% and HISS's by 11%) and by up to 1.3 in ZnO, though changes over 0.2 eV within a host all had the right sign. Ten widths in GaN were within 11% on average, but their order was unreliable.", "cross_sections": "Missed badly. 30 of 44 got a value. The 16 that release under three times their relaxation energy were off by a median factor of 10, and by up to 10⁵. The other 14 were off by a median factor of about 6,000, and by up to 10¹⁰ or more, nearly all too low, as were all 7 at attractive centres.", "barriers": "Missed. The cross-sections' own had a value for only 11, which missed by 0.02 eV on average, or as much as their size. Of the 16 classical barriers on the curves, 8 were under 0.1 eV, and the rest were 0.12 to 2.3 eV. So a high barrier or a small cross-section here doesn't show that the real capture is slow."}, "known_error": "A random sample, of 69 levels of 25 defects, was repeated in HSE06 in a cell about twice as large, at one k-point. In gaps over 2 eV the levels moved by 0.3% of the gap on average, the relaxation energies by 1.5% of their mean and the barriers by 5% of theirs. In narrower gaps those were 1.3%, 7% and 27%, the last mostly in a few cases. Cross-sections typically moved under twofold, but at worst by over 10⁵ (in Ge). By the later, fuller set of those repeats, about one in nine distances between the minima, and one in seven Huang–Rhys factors, moved by 10% or more. Searching 26 crossings in all coordinates changed their barriers by about 20% of their mean, and lowered 5 by over 0.1 eV. In a small cell, VASP's HSE06 repeated 172 sums of the two relaxation energies to 0.3% of their mean in the wider gaps, and to 0.5% in the narrower. In one more it ended in another electronic state, and was 55% higher. A barrier that rests on an extended curve is rough. Searching 61 defects again, with three times the random moves, found a lower state at 7 of their 183 stable charges (4%).", "definitions": "Q is the mass-weighted distance along the straight line from the higher charge's minimum (x = 0) to the lower's (x = 1). A charge's relaxation energy is its energy at the other's structure above its own minimum. Its phonon energy is from the cell's curvature along Q about that minimum, and its Huang–Rhys factor counts the phonons in its relaxation. A barrier on the curves is the least classical energy at which the two states meet, with the carrier at its band's edge. Tunnelling or a crossing off the line can make a real activation energy far lower, and a repulsive centre's field adds to it. Marcus's is (released − λ)²/4λ, for the mean relaxation energy λ, where the two are within twofold. A capture is inverted if it releases more than the final charge's relaxation energy. Light's energies are vertical ones, between the level and that band's edge. They're given where they lie in the gap and both charges keep the carrier on the defect, and don't show that it glows. A width is at half height, for a Gaussian. It takes one vibration along the line for all those in the cell, and so is narrower than they would give wherever soft and stiff ones both take part. A cross-section is for direct capture by many phonons alone, into one final structure, and is the coefficient over √(3kT/m), with the density-of-states mass. It leaves out capture through excited or hydrogen-like states, other vibrations, Auger capture and light, so a real one can be far larger. The carrier is taken to be in its band, though many oxides trap holes by themselves. A host's atom between the sites, with an empty site beside it, has sometimes just swung aside by about 1 Å, with its bonds whole. A small v is a vacancy.", "notes_with_values_in_HSE06_unless_they_name_another_method": ["Some of these results are doubtful; see the notes after them."], "band_gap_eV": {"HSE06": 8.11, "DD-r²SCAN": 10.15, "HISS": 9.45, "r²SCAN": 7.15}, "level_above_valence_band_eV": {"HSE06": 7.74, "DD-r²SCAN": 9.02, "HISS": 8.53, "r²SCAN": 7.08}, "distance_between_the_minima_u½Å": {"HSE06": 1.72, "DD-r²SCAN": 1.8, "HISS": 1.76, "r²SCAN": 1.75}, "longest_move_of_an_atom_Å": {"HSE06": 0.16, "DD-r²SCAN": 0.16, "HISS": 0.16, "r²SCAN": 0.16}, "part_of_each_relaxation_energy_from_ions_beyond_the_cell_eV": 0.39, "states": [{"charge": -1, "net_spin_μB": 1, "structure_in_HSE06": "One F lies between the sites, with 4 Al at 1.89 to 2.45 Å, 1 F at 2.06 Å and 2 O at 2.24 to 2.37 Å. One F lies 0.71 Å from a 4-fold site of O, with 3 Al at 1.83 to 2.11 Å, 1 F at 2.06 Å and 1 O at 2.29 Å. A 4-fold site of O is empty, 1.61 Å from the F and 3.42 Å from the F. Those two atoms are 2.06 Å apart. Of the host's other atoms, these have drawn together: Al–Al from 3.50 to 2.67 Å and Al–Al from 3.22 to 2.62 Å. Of the host's other atoms, these have drawn apart: Al–O from 1.97 to 2.90 Å.", "relaxation_energy_eV": {"HSE06": 1.4, "DD-r²SCAN": 1.49, "HISS": 1.49, "r²SCAN": 1.39}, "phonon_energy_meV": {"HSE06": 53, "DD-r²SCAN": 54, "HISS": 55, "r²SCAN": 52}, "Huang_Rhys_factor": {"HSE06": 23.0, "DD-r²SCAN": 24.0, "HISS": 24.0, "r²SCAN": 23.0}}, {"charge": -2, "net_spin_μB": 0, "structure_in_HSE06": "One F lies between the sites, with 3 Al at 1.86 to 2.33 Å, 1 F at 2.05 Å and 2 O at 2.26 to 2.38 Å. One F lies 0.76 Å from a 4-fold site of O, with 3 Al at 1.83 to 2.16 Å, 1 F at 2.05 Å and 1 O at 2.27 Å. A 4-fold site of O is empty, 1.69 Å from the F and 3.47 Å from the F. Those two atoms are 2.05 Å apart. Of the host's other atoms, these have drawn together: Al–Al from 3.50 to 2.53 Å and Al–Al from 3.22 to 2.48 Å. Of the host's other atoms, these have drawn apart: Al–O from 1.97 to 2.66 Å and Al–O from 1.97 to 3.08 Å.", "relaxation_energy_eV": {"HSE06": 1.37, "DD-r²SCAN": 1.47, "HISS": 1.48, "r²SCAN": 1.31}, "phonon_energy_meV": {"HSE06": 54, "DD-r²SCAN": 53, "HISS": 55, "r²SCAN": 53}, "Huang_Rhys_factor": {"HSE06": 22.0, "DD-r²SCAN": 24.0, "HISS": 24.0, "r²SCAN": 21.0}}], "electron_capture": {"reaction": "F_O–F_O(-1) + e⁻ → F_O–F_O(-2)", "centre": "repulsive", "energy_released_eV": {"HSE06": 0.38, "DD-r²SCAN": 1.13, "HISS": 0.91, "r²SCAN": 0.07}, "barrier_on_the_curves_eV": {"DD-r²SCAN": 0.02, "HISS": 0.06}, "Marcus's_barrier_eV": {"HSE06": 0.18, "DD-r²SCAN": 0.02, "HISS": 0.06, "r²SCAN": 0.3}, "absorbed_light_that_frees_the_carrier_eV": {"HSE06": 1.78, "DD-r²SCAN": 2.62, "HISS": 2.41, "r²SCAN": 1.47}, "direct_multiphonon_cross_section_at_300_K_cm²": {"HSE06": 5.4e-21, "DD-r²SCAN": 1.5e-18, "HISS": 5e-19, "r²SCAN": 4.2e-23}, "its_range_among_the_hybrids_in_decades": 2.4, "in_HSE06": {"coupling_eV_per_u½Å": 0.0094, "coupling_taken_at": "F_O–F_O(-2)", "Sommerfeld_factor_at_300_K": 0.011, "coefficient_at_300_K_cm³_per_s": 1e-13, "cross_section_cm²": {"150 K": 3.5e-22, "450 K": 3.1e-20}, "its_activation_energy_near_300_K_eV": 0.11}}, "hole_capture": {"reaction": "F_O–F_O(-2) + h⁺ → F_O–F_O(-1)", "centre": "attractive", "energy_released_eV": {"HSE06": 7.74, "DD-r²SCAN": 9.02, "HISS": 8.53, "r²SCAN": 7.08}, "barrier_on_the_curves_eV": {"HSE06": "over 2.5", "DD-r²SCAN": "over 2.5", "HISS": "over 2.5", "r²SCAN": "over 2.5"}, "Marcus's_barrier_eV": {"HSE06": "over 2.5", "DD-r²SCAN": "over 2.5", "HISS": "over 2.5", "r²SCAN": "over 2.5"}, "emitted_light_eV": {"HSE06": 6.34, "DD-r²SCAN": 7.53, "HISS": 7.04, "r²SCAN": 5.68}, "its_width_at_0_K_eV": {"HSE06": 0.73, "DD-r²SCAN": 0.74, "HISS": 0.75, "r²SCAN": 0.72}, "doubts_on_the_cross_section": "In HSE06 the capture releases over three times its relaxation energy, where one vibration gives far too little, and other routes usually take over. An attractive centre often captures much faster through its hydrogen-like states.", "direct_multiphonon_cross_section_at_300_K_cm²": {"HSE06": "under 1e-24", "DD-r²SCAN": "under 1e-24", "HISS": "under 1e-24", "r²SCAN": "under 1e-24"}, "in_HSE06": {"coupling_eV_per_u½Å": 0.01, "coupling_taken_at": "F_O–F_O(-1)", "Sommerfeld_factor_at_300_K": 31.0}}, "agreement_between_methods": {"the_level_lies": {"in the gap's upper half": "HSE06, DD-r²SCAN, HISS and r²SCAN"}, "the_lower_barrier_on_the_curves_is": {"the electron's": "HSE06, DD-r²SCAN, HISS and r²SCAN"}, "the_electron's_capture_is": {"not inverted": "HSE06, DD-r²SCAN, HISS and r²SCAN"}, "the_hole's_capture_is": {"inverted": "HSE06, DD-r²SCAN, HISS and r²SCAN"}, "range_of_λ_among_the_hybrids_as_percent_of_its_mean": 7}, "atoms_in_HSE06": {"orbital_that_takes_the_carrier": "By Löwdin's projections at x = 0.5 and one k-point, which can make like atoms differ, it has 27% on Al1 (mostly p), 19% on Al4 (mostly s) and 18% on Al7 (mostly p), and 2% on the half of the atoms that is furthest from the defect.", "bonds_and_near_distances_that_change_most_Å_from_-1_to_-2": ["Al7–O5 2.038 → 2.174", "Al1–O9 1.887 → 1.980", "Al7–O1 1.927 → 2.012", "O10–Al4 2.072 → 2.154", "Al3–O7 2.050 → 2.124", "Al1–O8 1.935 → 2.001"], "columns": "atom | place at x = 0, in Å from the defect's middle | move to x = 1, in Å | moments at x = 0 and 1, in μB", "nearest_atoms": ["F1 | -0.15 0.44 -0.05 | 0.06 0.03 0.05 | 0.05 0.00", "F2 | 1.17 -0.32 1.34 | 0.03 -0.04 0.03 | 0.00 0.00", "Al1 | -0.39 -1.10 -1.11 | -0.03 0.12 -0.10 | 0.22 0.00", "Al2 | 2.38 -0.14 -0.02 | -0.01 0.00 -0.01 | 0.00 0.00", "Al3 | -2.41 -0.11 -2.55 | 0.02 0.04 0.04 | 0.04 0.00", "Al4 | -0.06 1.26 -2.18 | 0.03 0.00 -0.02 | 0.16 0.00", "Al5 | -0.17 1.28 1.68 | -0.01 0.00 -0.01 | 0.00 0.00", "Al6 | -0.10 -1.61 2.19 | -0.01 -0.01 0.01 | 0.00 0.00", "Al7 | -2.52 -0.19 0.09 | 0.04 -0.11 -0.02 | 0.17 0.00", "O1 | -1.90 1.41 0.96 | 0.00 0.00 -0.01 | 0.01 0.00", "O2 | 1.56 -1.68 3.14 | -0.01 -0.01 0.02 | 0.00 0.00", "O3 | 1.67 1.18 -1.36 | 0.04 0.02 -0.01 | 0.02 0.00", "O4 | 1.37 1.30 3.09 | 0.00 0.00 0.00 | 0.00 0.00", "O5 | -3.21 1.15 -1.28 | -0.03 0.04 -0.04 | 0.02 0.00", "O6 | -1.57 -1.49 1.00 | -0.04 -0.03 0.12 | 0.05 0.00", "O7 | -3.34 -1.45 -1.31 | -0.10 -0.04 -0.02 | 0.06 0.00", "O8 | 1.52 -1.32 -1.28 | 0.03 0.00 0.00 | 0.02 0.00", "O9 | -0.85 -2.92 -1.33 | 0.01 0.01 -0.01 | 0.01 0.00", "O10 | 0.74 0.01 -3.62 | 0.09 0.01 -0.12 | 0.06 0.00"]}, "curves_in_HSE06": {"columns": "x | Q in u½Å | the cell's energy in eV above its own minimum, of F_O–F_O(-1) | of F_O–F_O(-2). Brackets mark a point that the curve leaves out, as one charge's electrons are changing their state there or before it, and a dash one that wasn't obtained.", "points": ["-3.13 | -5.38 | (5.920) | –", "-1.19 | -2.06 | (1.215) | –", "-0.77 | -1.33 | 0.595 | (2.150)", "-0.37 | -0.64 | 0.139 | (1.641)", "0.00 | 0.00 | 0.000 | 0.976", "0.25 | 0.43 | 0.063 | 0.560", "0.50 | 0.86 | 0.252 | 0.252", "0.75 | 1.29 | 0.567 | 0.064", "1.00 | 1.72 | 1.007 | 0.000", "1.37 | 2.36 | 1.889 | 0.142", "1.76 | 3.04 | 3.105 | 0.602", "2.17 | 3.73 | 4.645 | 1.400", "2.59 | 4.45 | 6.581 | 2.599"]}, "host_crystal": {"primitive_cell_Å": ["-4.7596 0.0000 0.0000", "2.3798 -4.1219 0.0000", "-2.3798 1.3740 4.3321"], "supercell_matrix": [[-2, -3, -1], [0, 2, -1], [3, 0, -1]], "nearest_image_Å": 12.7, "means_over_directions_in_r²SCAN": {"optical_permittivity": 3.1, "static_permittivity": 10.1, "mean_longitudinal_optical_phonon_meV": 108}, "masses_of_one_band_and_valley_in_HSE06": {"electron": {"density_of_states": 0.38, "harmonic_mean": 0.38}, "hole": {"density_of_states": 2.1, "harmonic_mean": 0.9}}}, "notes_on_the_results": {"notes_with_values_in_HSE06_unless_they_name_another_method": ["In F_O–F_O(-1), F has left its site.", "F_O–F_O(-1) is never the lowest charge (a negative U), by at least 0.08 eV: 0 and -2 are equal at 7.73 eV from the valence band's edge.", "This F_O–F_O(-2) lies 0.08 eV above the lowest that was found at that charge, and so is metastable. The level between the two charges' lowest states is at 7.65 eV from the valence band's edge.", "In F_O–F_O(-2), F has left its site."]}, "run_times": ["HSE06 relaxation and search for lower electronic states in our DFT code, 4 runs (190 atoms): 19 to 30 s each on one H100.", "HSE06 in our DFT code: both charges' relaxations, the points of both curves, and the searches for lower electronic states (190 atoms): 147 s on one H100.", "HSE06 relaxation of the perfect supercell, and band edges in the primitive cell, in our DFT code (190 atoms): 22 s on one H200.", "HSE06 electron–phonon couplings with the band edges in our DFT code (190 atoms): 111 s on one H100.", "DD-r²SCAN in our DFT code: both charges' relaxations, the points of both curves, and the searches for lower electronic states (190 atoms): 268 s on one H100.", "DD-r²SCAN relaxation of the perfect supercell, and band edges in the primitive cell, in our DFT code (190 atoms): 15 s on one H100.", "HISS in our DFT code: both charges' relaxations, the points of both curves, and the searches for lower electronic states (190 atoms): 194 s on one H100.", "HISS relaxation of the perfect supercell, and band edges in the primitive cell, in our DFT code (190 atoms): 28 s on one H200.", "r²SCAN in our DFT code: both charges' relaxations, the points of both curves, and the searches for lower electronic states (190 atoms): 841 s on 32 vCPUs (Intel Xeon 6975P-C).", "r²SCAN relaxation of the perfect supercell, and band edges in the primitive cell, in our DFT code (190 atoms): 20 s on 32 vCPUs (Intel Xeon)."]}